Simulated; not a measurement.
{"material": "amorphous SiO₂/largely crystalline HfO₂ with an oxide layer of 50% Sm and 50% Te", "family": "dipole layers between amorphous silica and largely crystalline hafnia", "design": {"dopant": "Sm", "codopant": "Te", "share": 50}, "added_cations_1e14_per_cm2": {"Sm": 3.63, "Te": 3.63}, "method": "Learned potentials made this structure. NEP89 quenched the two films, and PET-MAD relaxed them, and then, with every mass set to 25 u, melted the middle of the stack at 5000 K, held it at 3200 K for 4.5 ps, cooled it to 1400 K in 9 ps and then to 100 K, and relaxed it. r²SCAN in our DFT code at 500 eV (PAW, Γ point, dipole correction) then relaxed it for up to 12 steps, towards 0.12 eV/Å. Atoms tagged 0 stayed where the potentials put them, and those tagged 2 moved as one body. The undoped stacks' and crystalline oxides' values were calculated beforehand in our DFT code, with the same PAW files. A threshold shift is the vacuum step of a blank, which is the same stack with a layer of HfO₂, less this stack's. The learned potential is poor for open 4f shells, so it melted Y in place of Sm, and only the DFT relaxation tells the two apart. There Sm is trivalent, with its 4f electrons held in the core, so their levels are left out of the gap.", "check_against_measurements": "This method missed its check: for six elements, differences between mean shifts were 0.32 V off, where 0.25 was allowed and predicting no change gives 0.44. That supports a large change's direction, and not its size. The other quantities are unchecked. No measured shift was compared for Sm. No measured shift was compared for Te.", "limits": "There is no silicon channel, gate metal or fixed charge, and the layer was put at the interface by hand. The potentials have no explicit long-range electrostatics. PET-MAD's energies favour large dipoles more than r²SCAN's do, so it probably exaggerates differences between layers. The slab's free faces can set its gap. The melt's height is fixed by an assumed volume for each oxide, which the added thickness mostly repeats.", "note": "This is one small glass. Its step scatters from glass to glass by 0.6 to 1.2 V, depending on the layer, so only the mean of many is a prediction. A state's shares are as our DFT code divides it among the atoms, and another division would give other shares.", "caution": "Some of these results are doubtful; see the notes after them.", "zero_of_the_shifts": "The blank only adds HfO₂ to HfO₂, which should shift nothing, yet its vacuum step lies 0.26 ± 0.05 V from that of the stack with no layer, for an unknown cause. So the zero of these shifts is unsure by about that much, and those from the blank were mostly more negative than the measured ones.", "threshold_shift_of_all_cells_V": {"mean": -0.492, "standard_error": 0.078, "cells": 128, "mean_from_the_stack_with_no_layer": -0.228}, "r2SCAN": {"vacuum_step_hafnia_less_silica_eV": -0.9, "slab_gap_eV": 3.531, "highest_filled_state_shares": {"O": 0.96, "Si": 0.0, "Hf": 0.04, "Sm": 0.0, "Te": 0.0}, "lowest_empty_state_shares": {"O": 0.44, "Si": 0.0, "Hf": 0.12, "Sm": 0.01, "Te": 0.43}, "threshold_shift_V": -0.202, "largest_force_left_eV_per_angstrom": 0.099, "dopants": {"Sm": {"effective_coordination_number": 5.43, "oxygen_bond_angstrom": 2.345, "share_of_its_oxygens_on_Si": 0.52, "share_of_its_oxygens_on_Hf": 0.57}, "Te": {"effective_coordination_number": 3.02, "oxygen_bond_angstrom": 1.901, "share_of_its_oxygens_on_Si": 0.33, "share_of_its_oxygens_on_Hf": 0.58}}, "Si_O_Si_bridges": 38, "oxygens_on_one_Si": 20, "O_O_bonds": 0}, "structure_from_the_learned_potentials": {"cell_angstrom": [10.5, 10.5, 30.0], "elements": "O Si O Si O O Si Si O Si O Si O O O O Si O O O O Si Si O O O Si O O O O O Si O O O O Si O O O O Si O O Si Si Si O O O Si O O Si O O O O O O Si Si O O O O O Si Si Si Si O O O O O Hf O Hf O Hf O O O O Hf O O O Hf O O O Hf Hf O O O O O Hf O O O Hf O O O O O Hf Hf Hf Hf Hf Hf O O Hf O O O O Hf Hf O Hf O O Hf O Hf O O O O Hf Hf Hf O O O O Sm Te O Sm O Sm Sm O Te O O Te O O O O O O O O Te O", "tags": "1100011110000011101010000110011010101000100101000000110010011111111111001212111211112212122112111112212212221221121221222122121222221111221212111111111111111111111111", "positions_angstrom": [[5.601, 9.512, 12.654], [4.969, 9.506, 14.17], [5.775, 4.204, 5.682], [0.482, 7.724, 6.325], [7.397, 4.171, 7.691], [3.2, 3.306, 9.811], [5.424, 10.226, 11.176], [10.387, 6.605, 12.958], [8.102, 1.052, 11.777], [7.151, 4.893, 6.245], [1.87, 5.605, 8.56], [2.647, 4.184, 8.57], [4.549, 8.046, 6.583], [10.038, 4.964, 7.556], [6.96, 2.551, 9.769], [5.38, 6.852, 11.164], [6.428, 6.543, 9.936], [0.224, 9.252, 5.78], [10.029, 5.83, 9.993], [6.677, 8.81, 7.696], [9.114, 3.518, 11.007], [1.114, 0.074, 6.233], [10.056, 5.0, 5.925], [2.691, 8.866, 8.486], [0.391, 0.531, 7.601], [9.011, 5.804, 12.358], [8.162, 7.327, 17.795], [0.072, 7.45, 7.9], [1.223, 1.496, 5.452], [3.456, 4.974, 11.557], [3.155, 2.565, 12.444], [8.544, 4.627, 5.421], [2.573, 9.108, 10.098], [0.797, 4.043, 5.445], [6.717, 3.404, 12.327], [3.434, 2.932, 5.736], [6.626, 9.931, 10.084], [5.918, 7.465, 7.214], [4.088, 4.281, 7.835], [10.306, 6.548, 5.443], [10.282, 8.037, 12.338], [8.363, 1.619, 7.786], [0.286, 5.98, 8.581], [1.075, 3.516, 10.983], [2.669, 10.062, 6.286], [6.951, 2.061, 11.326], [9.507, 0.617, 8.409], [7.537, 9.067, 9.041], [5.611, 6.534, 8.506], [2.092, 7.518, 6.273], [8.942, 9.605, 8.513], [4.738, 3.371, 6.639], [0.217, 1.555, 12.326], [9.991, 1.311, 9.852], [7.131, 2.637, 8.176], [1.788, 3.089, 7.698], [7.346, 5.272, 10.329], [5.706, 2.26, 7.409], [6.842, 6.506, 6.277], [7.637, 7.661, 9.846], [1.305, 9.812, 10.713], [10.333, 2.444, 11.026], [9.351, 9.211, 19.804], [0.435, 9.144, 19.537], [7.772, 7.403, 16.249], [4.003, 9.756, 10.586], [10.04, 6.411, 14.564], [2.64, 7.496, 10.648], [2.682, 3.532, 11.297], [8.864, 5.105, 10.874], [1.808, 2.898, 6.061], [3.081, 8.616, 6.92], [5.453, 2.619, 16.668], [1.993, 9.035, 24.575], [9.012, 1.046, 15.912], [5.494, 9.033, 24.571], [5.444, 0.073, 15.29], [1.389, 5.138, 14.915], [8.392, 9.264, 13.971], [3.744, 2.636, 24.138], [8.86, 0.096, 20.58], [4.389, 0.98, 16.822], [5.498, 0.462, 20.914], [8.601, 8.828, 18.354], [3.746, 4.105, 22.747], [7.246, 4.104, 22.756], [2.19, 9.258, 15.724], [2.002, 6.592, 24.52], [1.548, 4.54, 16.962], [0.243, 4.108, 22.759], [7.243, 2.631, 24.142], [9.377, 3.235, 17.317], [7.095, 1.125, 18.344], [8.993, 6.591, 24.527], [5.46, 4.724, 18.969], [3.858, 1.937, 20.542], [5.308, 7.973, 14.687], [2.442, 7.25, 15.624], [3.476, 3.972, 19.046], [1.997, 3.784, 24.567], [7.248, 1.379, 22.556], [7.453, 6.726, 20.598], [3.752, 6.634, 22.561], [0.236, 1.382, 22.561], [0.646, 4.224, 19.475], [5.496, 5.223, 23.044], [0.241, 9.354, 22.762], [7.247, 6.632, 22.565], [5.669, 5.602, 20.732], [3.742, 9.353, 22.755], [8.992, 3.783, 24.575], [7.524, 2.438, 16.904], [0.555, 2.168, 20.622], [3.745, 7.885, 24.148], [4.339, 6.368, 15.6], [0.243, 7.887, 24.155], [8.994, 5.224, 23.051], [3.636, 1.099, 18.725], [5.495, 1.34, 24.507], [7.244, 7.884, 24.152], [3.743, 1.379, 22.556], [8.804, 8.1, 20.816], [7.246, 9.351, 22.757], [5.495, 6.589, 24.521], [1.873, 10.297, 18.804], [0.242, 2.636, 24.145], [1.355, 5.894, 12.93], [5.495, 10.467, 23.038], [0.246, 6.634, 22.57], [8.992, 9.035, 24.579], [1.992, 10.471, 23.044], [5.491, 3.782, 24.568], [9.129, 4.372, 18.99], [4.546, 5.785, 17.433], [0.965, 3.229, 14.699], [9.011, 2.708, 20.244], [1.992, 1.344, 24.512], [8.992, 10.471, 23.045], [7.17, 1.468, 20.292], [1.997, 5.224, 23.045], [5.613, 2.936, 20.119], [8.99, 1.341, 24.518], [0.823, 10.13, 16.96], [7.205, 4.055, 18.244], [7.68, 7.07, 14.232], [5.893, 3.505, 14.062], [3.312, 9.512, 17.317], [9.829, 10.084, 11.948], [2.036, 0.448, 20.798], [1.956, 1.433, 13.683], [0.532, 2.072, 16.614], [5.491, 1.304, 11.458], [2.079, 5.17, 18.652], [0.866, 1.536, 18.73], [2.212, 3.028, 21.098], [9.403, 9.718, 15.542], [9.305, 6.236, 18.168], [3.322, 9.729, 14.058], [6.846, 6.83, 18.671], [3.345, 4.973, 14.669], [2.705, 1.263, 15.831], [0.501, 10.113, 14.424], [6.0, 5.432, 14.368], [8.715, 5.292, 20.817], [3.608, 6.742, 12.048], [7.485, 3.201, 14.965]]}, "structure_after_r2SCAN": {"cell_angstrom": [10.5, 10.5, 30.0], "elements": "O Si O Si O O Si Si O Si O Si O O O O Si O O O O Si Si O O O Si O O O O O Si O O O O Si O O O O Si O O Si Si Si O O O Si O O Si O O O O O O Si Si O O O O O Si Si Si Si O O O O O Hf O Hf O Hf O O O O Hf O O O Hf O O O Hf Hf O O O O O Hf O O O Hf O O O O O Hf Hf Hf Hf Hf Hf O O Hf O O O O Hf Hf O Hf O O Hf O Hf O O O O Hf Hf Hf O O O O Sm Te O Sm O Sm Sm O Te O O Te O O O O O O O O Te O", "tags": "1100011110000011101010000110011010101000100101000000110010011111111111001212111211112212122112111112212212221221121221222122121222221111221212111111111111111111111111", "positions_angstrom": [[5.77, 9.441, 12.569], [5.092, 9.366, 14.059], [5.775, 4.204, 5.682], [0.482, 7.724, 6.325], [7.397, 4.171, 7.691], [3.152, 3.177, 9.744], [5.496, 10.218, 11.148], [10.47, 6.453, 12.912], [8.075, 1.102, 11.775], [7.151, 4.893, 6.245], [1.87, 5.605, 8.56], [2.647, 4.184, 8.57], [4.549, 8.046, 6.583], [10.038, 4.964, 7.556], [6.901, 2.552, 9.755], [5.388, 6.832, 11.183], [6.413, 6.539, 9.946], [0.224, 9.252, 5.78], [10.031, 5.848, 9.989], [6.677, 8.81, 7.696], [9.12, 3.466, 10.831], [1.114, 0.074, 6.233], [10.056, 5.0, 5.925], [2.691, 8.866, 8.486], [0.391, 0.531, 7.601], [9.113, 5.592, 12.355], [8.264, 7.213, 17.637], [0.072, 7.45, 7.9], [1.223, 1.496, 5.452], [3.427, 5.049, 11.188], [3.256, 2.727, 12.414], [8.544, 4.627, 5.421], [2.637, 9.12, 10.107], [0.797, 4.043, 5.445], [6.704, 3.433, 12.286], [3.434, 2.932, 5.736], [6.687, 10.005, 10.043], [5.918, 7.465, 7.214], [4.088, 4.281, 7.835], [10.306, 6.548, 5.443], [10.131, 7.895, 12.395], [8.363, 1.619, 7.786], [0.286, 5.98, 8.581], [1.075, 3.525, 10.97], [2.669, 10.062, 6.286], [6.919, 2.091, 11.316], [9.507, 0.617, 8.409], [7.537, 9.067, 9.041], [5.611, 6.534, 8.506], [2.092, 7.518, 6.273], [8.942, 9.605, 8.513], [4.738, 3.371, 6.639], [0.223, 1.558, 12.294], [10.016, 1.257, 9.848], [7.131, 2.637, 8.176], [1.788, 3.089, 7.698], [7.363, 5.286, 10.329], [5.706, 2.26, 7.409], [6.842, 6.506, 6.277], [7.61, 7.681, 9.869], [1.447, 9.872, 10.839], [10.355, 2.425, 10.987], [9.436, 9.1, 19.662], [0.523, 9.015, 19.423], [7.888, 7.325, 16.087], [4.093, 9.73, 10.544], [10.246, 6.175, 14.513], [2.657, 7.53, 10.643], [2.698, 3.567, 11.216], [8.882, 5.053, 10.827], [1.808, 2.898, 6.061], [3.081, 8.616, 6.92], [5.521, 2.524, 16.494], [2.07, 8.959, 24.419], [9.076, 0.851, 15.896], [5.57, 8.957, 24.415], [5.549, -0.103, 15.209], [1.524, 4.979, 14.8], [8.424, 9.293, 13.951], [3.821, 2.559, 23.981], [8.949, 0.006, 20.396], [4.559, 0.831, 16.761], [5.574, 0.364, 20.758], [8.686, 8.72, 18.21], [3.823, 4.029, 22.59], [7.322, 4.028, 22.599], [2.345, 9.182, 15.648], [2.079, 6.516, 24.364], [1.72, 4.38, 16.794], [0.32, 4.032, 22.603], [7.32, 2.555, 23.986], [9.456, 3.118, 17.168], [7.05, 0.995, 18.177], [9.07, 6.515, 24.371], [5.556, 4.608, 18.84], [3.92, 1.871, 20.404], [5.432, 7.826, 14.529], [2.597, 7.174, 15.538], [3.581, 3.802, 18.909], [2.074, 3.707, 24.411], [7.324, 1.302, 22.4], [7.502, 6.656, 20.449], [3.828, 6.557, 22.405], [0.312, 1.306, 22.405], [0.738, 4.094, 19.248], [5.573, 5.146, 22.887], [0.318, 9.277, 22.606], [7.323, 6.555, 22.409], [5.727, 5.516, 20.578], [3.819, 9.277, 22.599], [9.068, 3.706, 24.419], [7.627, 2.308, 16.779], [0.608, 2.072, 20.468], [3.822, 7.808, 23.992], [4.444, 6.266, 15.513], [0.32, 7.81, 23.999], [9.07, 5.147, 22.895], [3.705, 1.006, 18.596], [5.571, 1.263, 24.351], [7.32, 7.807, 23.995], [3.819, 1.302, 22.4], [8.873, 8.008, 20.681], [7.322, 9.274, 22.601], [5.572, 6.513, 24.365], [1.983, 10.158, 18.72], [0.319, 2.559, 23.989], [1.491, 5.87, 12.768], [5.571, 10.391, 22.882], [0.322, 6.558, 22.414], [9.068, 8.958, 24.423], [2.069, 10.394, 22.888], [5.568, 3.705, 24.412], [9.212, 4.287, 18.83], [4.531, 5.65, 17.354], [1.17, 3.098, 14.516], [9.079, 2.617, 20.077], [2.068, 1.267, 24.356], [9.068, 10.394, 22.889], [7.227, 1.359, 20.141], [2.073, 5.148, 22.889], [5.708, 2.838, 19.993], [9.066, 1.264, 24.362], [0.942, 9.956, 16.868], [7.286, 3.935, 18.089], [7.717, 7.016, 14.0], [5.942, 3.381, 14.052], [3.457, 9.361, 17.248], [9.76, 10.054, 11.958], [2.13, 0.346, 20.677], [2.173, 1.192, 13.414], [0.658, 1.914, 16.435], [5.48, 1.286, 11.49], [2.216, 5.024, 18.484], [0.957, 1.378, 18.615], [2.26, 2.942, 20.94], [9.515, 9.563, 15.486], [9.422, 6.134, 17.982], [3.456, 9.543, 13.886], [6.943, 6.693, 18.491], [3.482, 4.934, 14.472], [2.888, 1.003, 15.678], [0.571, 10.032, 14.35], [6.12, 5.262, 14.432], [8.761, 5.216, 20.635], [3.563, 6.68, 12.019], [7.57, 2.96, 14.82]]}, "notes_on_the_results": {"known_limit": "Where our DFT code holds a lanthanide's 4f shell in the core, it uses pslibrary's PAW files with an added f projector. That projector was set by agreement with VASP, so a repeat in VASP isn't wholly independent. "}, "run_times": ["melt and quench of 2 cells with the learned potential PET-MAD, 64 runs (166 atoms): 2,149 to 7,914 s each on 4 vCPUs (AMD EPYC, Intel Xeon).", "r²SCAN relaxation in our DFT code, 128 runs (166 atoms): 129 to 959 s each on 16 vCPUs (AMD EPYC, Intel Xeon).", "HSE06 single point in our DFT code, 4 runs (166 atoms): 522 to 1,186 s each on 16 vCPUs (AMD EPYC, Intel Xeon)."]}